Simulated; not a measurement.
{"formula": "Rb2NiBr5", "space_group": "I4mm", "property": "band gap and magnetic moments under pressure", "method": {"name": "r²SCAN+U+rVV10 (U = 2.4 eV on Ni), from cells of slightly less and more volume with the shape and atoms relaxed, at 0 K", "program": "dft", "known_error": "In our tests of r²SCAN on nine mostly stiff crystals without moments, the gap's dE/d ln V was on average 1.0 eV from the measured one and its dE/dP 7 meV per GPa, though a soft crystal's error per GPa can be many times that, and those tests say nothing of a magnet's slopes."}, "notes": ["The remaining notes are on the crystal's structure and ground state.", "In our tests on five chlorides and bromides, the gap in r²SCAN with a U was up to 1.5 eV too narrow.", "r²SCAN+U+rVV10 can choose the wrong magnetic order, or give one to a crystal that really has none."], "caution": "Some of these results are doubtful; see the notes after them.", "values": {"gap_slope_with_pressure_meV_per_GPa": -18.4, "gap_slope_with_log_volume_eV": 0.31, "least_direct_gap_slope_with_log_volume_eV": 0.2, "log_moment_slope_with_log_volume": 0.32, "hydrostatic_bulk_modulus_GPa": 16.8}, "structure": {"cell": {"a": 7.499, "c": 9.392}, "sites": [["Rb", "4b", 0, 0.5, 0], ["Ni", "2a", 0, 0, 0.2144], ["Br", "2a", 0, 0, 0.9543], ["Br", "8c", 0.2249, 0.2249, 0.2523]], "relaxed_in": "r²SCAN+U+rVV10 (U = 2.4 eV on Ni)", "starting_structure": "a calculated one from the Open Quantum Materials Database"}, "ground_state": {"method": "r²SCAN+U+rVV10", "program": "dft", "energy_above_hull_meV_per_atom": 90, "band_gap_eV": 0.3, "magnetic_order": "ferromagnetic"}, "notes_on_the_results": {"notes": ["With 1% less and more volume (steps of 0.01 in ln V), and the shape and atoms relaxed, in the same magnetic order, the pressure changes by +0.17 and −0.16 GPa, which is a bulk modulus of 16.8 GPa. Each 1% of volume changes a by 0.27% and c by 0.46%.", "The r²SCAN+U+rVV10 gap changes by −3 meV when squeezed and by +3 meV when stretched, so dE/d ln V is 0.31 eV and dE/dP is −18.4 meV per GPa.", "The least direct gap changes by −2 meV when squeezed and by +2 meV when stretched, so its dE/d ln V is 0.20 eV and its dE/dP is −11.6 meV per GPa.", "The integral of the spin density's size, which is 0.23 μB per atom, changes by −0.32% when squeezed and by +0.32% when stretched, so d ln m/d ln V is 0.32. The net moment doesn't change.", "A slope of under 1 eV in the volume is within the method's error, so even its sign is unsure."]}, "run_times": {"this_property": ["r²SCAN+U+rVV10 relaxation in a fixed cell, 5 runs (8 atoms, 144 k-points, spin-polarised): from 12 s to 35 s (both of those: 4 steps) on 16 vCPUs, summing to 98 s.", "r²SCAN+U+rVV10 single point with band energies, 3 runs (8 atoms, 144 k-points, bands at 62 k-points, spin-polarised): 9 to 18 s each on 16 vCPUs, summing to 36 s.", "Together these used 36 vCPU-minutes."]}}